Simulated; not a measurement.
{"formula": "Ba2BiTe", "space_group": "Cmcm", "property": "plasma frequency and Fermi velocity", "method": {"name": "r²SCAN+rVV10", "program": "The DFT code and BoltzTraP2 26.3.1", "known_error": "In our tests on 28 metals, its plasma frequencies missed the measured ones by 13% in the median and were mostly too high, most of all in the magnets Fe and FeSn, at 1.7 and 2.6 times the measured."}, "notes": ["BoltzTraP2 interpolated the bands from 623 irreducible k-points. The sums over the Fermi surface are at 300 K, without spin–orbit coupling. The plasma frequency is Drude's, unscreened. All electrons are taken to have one mean free path λ, which isn't calculated. Correlations that make electrons heavier are left out.", "These are the figures of the magnetic order that is given, and can change much with that order.", "The remaining notes are on the crystal's structure and ground state.", "r²SCAN+rVV10 can give a metal moments that are too large, or that the real one lacks, and can choose the wrong order."], "caution": "Some of these results are doubtful; see the notes after them.", "structure": {"cell": {"a": 4.97, "b": 27.119, "c": 5.074}, "sites": [["Ba", "4c", 0, 0.0611, 0.25], ["Ba", "4c", 0, 0.3159, 0.25], ["Bi", "4c", 0, 0.4546, 0.25], ["Te", "4c", 0, 0.1878, 0.25]], "relaxed_in": "r²SCAN+rVV10", "starting_structure": "a calculated one from the Alexandria database"}, "values": {"plasma_frequency_eV": 0.56, "rms_fermi_velocity_1e5_m_per_s": 2.64, "resistivity_times_mean_free_path_1e-16_ohm_m2": 481, "lowest_plasma_frequency_eV": 0.25, "highest_plasma_frequency_eV": 0.73, "resistivity_times_mean_free_path_along_best_axis_1e-16_ohm_m2": 357, "resistivity_times_mean_free_path_along_worst_axis_1e-16_ohm_m2": null}, "ground_state": {"method": "r²SCAN+rVV10", "program": "dft", "energy_above_hull_meV_per_atom": 89, "magnetic_order": "antiferromagnetic"}, "notes_on_the_results": {"notes": ["The plasma frequency is 0.73 eV along a, 0.60 along c and 0.25 along b, with a root mean square of 0.56. On their own k-mesh, these sums have 0.074 states per eV and atom at the Fermi level.", "The resistivity times λ is 357 × 10⁻¹⁶ Ω m² along a, 369 along c and 1400 along b, with a harmonic mean of 481. A product of over 999 isn't given as a value, since it is only rough, and the k-mesh's noise can make it far too low.", "In this method it has few carriers, whose number rests on a slight overlap of the bands, so these figures are only rough.", "The remaining notes are on the crystal's structure and ground state.", "The ground state's bands, in r²SCAN+rVV10, touch or overlap only slightly, and that functional can close a real gap.", "Spin–orbit coupling takes the ground state's density of states at the Fermi level from 0.10 to 0.31 per eV per atom.", "The moments vanish in a run with spin–orbit coupling, so the magnetic order that is given may exist only without it."]}, "run_times": {"this_property": ["r²SCAN+rVV10 single point with band energies, 7 runs (16 atoms, 140 k-points, spin-polarised): from 45 s (bands at 39 k-points) to 2.9 min (bands at 623 k-points) on 16 vCPUs, summing to 14 min.", "BoltzTraP2, band interpolation and Boltzmann transport, 4 runs (16 atoms): from 3 s (6 bands, 39 irreducible k-points) to 6 s (8 bands, 623 irreducible k-points) on 4 vCPUs (AMD EPYC), summing to 16 s.", "Together these used 3.7 vCPU-hours."]}}